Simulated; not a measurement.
{"formula": "Fe2AlO4", "space_group": "P4_122", "property": "magnetic ordering temperature, exchange couplings and magnons", "method": {"name": "r²SCAN linear response, with a classical Monte Carlo", "program": "The DFT code and UppASD 6.0.2", "known_error": "On insulators it came within a fifth of the measured ordering temperature for 10 of 16 in our first test, but within a quarter for only 3 of 11 in a second, where it gave 0.5 to 5 times the measured one."}, "notes": ["The spins are turned slightly, with all the electrons free to relax, and the energy is mapped on E = −Σ J e·e over pairs of unit vectors, so a positive J favours parallel spins.", "The response is on a k-mesh of 432 points, with 292 empty bands and a smearing of 0.1 eV.", "The response leaves out the U with which the crystal was relaxed.", "The Curie–Weiss temperature is much rougher than an ordering temperature, and can have the wrong sign where couplings compete.", "An element's sites are numbered as they come in the structure.", "The remaining notes are on the crystal's structure and ground state.", "In our tests on oxides, the gap in r²SCAN with a U missed measured ones by 0.5 eV on average, and was about as often too wide as too narrow.", "r²SCAN+U can choose the wrong magnetic order, or give one to a crystal that really has none."], "structure": {"cell": {"a": 5.938, "c": 8.173}, "sites": [["Fe", "4a", 0, 0.2588, 0], ["Fe", "4c", 0.2499, 0.2499, 0.375], ["Al", "4b", 0.5, 0.2579, 0], ["O", "8d", 0.037, 0.2617, 0.7528], ["O", "8d", 0.2631, 0.4764, 0.983]], "relaxed_in": "r²SCAN+U (U = 2.5 eV on Fe)", "starting_structure": "a calculated one from the Open Quantum Materials Database"}, "values": {"curie_temperature_K": null}, "ground_state": {"method": "r²SCAN+U", "program": "dft", "energy_above_hull_meV_per_atom": 12, "magnetic_order": "ferrimagnetic"}, "notes_on_the_results": {"notes": ["Since this calculation closes the gap, none of the figures below is given as a value.", "In this calculation it is a metal, although the ground state has a gap, so what follows are a metal's couplings and may be far from the insulator's. Its spins are Fe1 4.44 and Fe2 4.22 μB, with what they induce around them.", "The chief couplings in meV, each with the first atom's number of such neighbours and how their spins lie: Fe1–Fe1 +29.4 (2 at 2.98 Å, parallel), −3.8 (2 at 5.11 Å, parallel); Fe1–Fe2 −17.3 (2 at 3.41 Å, opposed), −17.0 (2 at 3.43 Å, opposed), −15.8 (2 at 3.52 Å, opposed); Fe2–Fe2 −2.9 (2 at 3.60 Å, parallel), −1.8 (2 at 3.60 Å, parallel).", "All of one atom's couplings add up to: Fe1 +150, Fe2 +87.5 meV. In such a sum each counts as positive where it favours this order. The model fades them out between 7 and 14 Å, and each sum is of the faded ones, though the chief couplings are given whole. In the model, parallel spins lie 102 meV per spin above this order, with the structure held.", "In the model this order is stable against every small turn, so no spiral, canting or other order lies lower.", "In a classical Monte Carlo (UppASD) it orders at 312 K, against 478 K in mean field. The Curie–Weiss temperature is −325 K. In a ferrimagnet the Curie–Weiss temperature describes only the susceptibility far above the transition, and says little about the transition itself.", "Magnons, by UppASD's linear spin-wave theory without anisotropy: their band is 99 meV wide, and the long waves' energy doesn't go as the square of their wavevector, so no stiffness is given for them. The higher magnons would be broadened by the electrons' spin flips."]}, "run_times": {"this_property": ["r²SCAN single point (28 atoms, 64 k-points, spin-polarised, light settings): 47 s on 4 vCPUs (AMD EPYC).", "r²SCAN single point with exchange couplings (28 atoms, 432 k-points, spin-polarised): 72 min on 32 vCPUs (AMD EPYC).", "UppASD, classical Heisenberg Monte Carlo temperature scan with the model's ground state and spin waves (8 spins and 1,296 couplings per cell, supercells of some thousands of spins): 17 s on 16 vCPUs (Intel Xeon).", "Together these used 38 vCPU-hours."]}}